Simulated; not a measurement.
{"formula": "Ca3Er2PuN6", "space_group": "C2/m", "property": "magnetic ground state among collinear orders", "method": {"name": "r²SCAN", "program": "our DFT code", "known_error": "On compounds of Ce, Yb and the actinides in our tests, it told rightly whether a magnet has a net moment or is an antiferromagnet in 29 of 41, and gave moments to 30 of 43 that have no magnetic order."}, "notes": ["The moments are spins alone, and a site's is that within a sphere whose radius is about 0.4 of its atom's shortest bond.", "A label such as N1 counts that element's sites, in the structure's order.", "The values with spin–orbit coupling rest on a further run, with no atom moved and the spins started along c. All the others leave it out. That run, and the one without it on the same k-points, are VASP's in r²SCAN, since our DFT code can't add it with our PAW files that hold 4f electrons in the core. VASP's hold them there too. A small change in an actinide's spin doesn't show that the coupling matters little.", "Er is calculated as trivalent, with its 4f electrons held in the core, so their moment and levels are left out. Its PAW file is pslibrary's, regenerated with an added f projector that was set by agreement with VASP.", "A partly filled 5f shell has several states in r²SCAN, and a calculation can end in one that is up to 0.1 eV per atom above the lowest, with another gap and another ranking of the magnetic orders.", "The moments on plutonium are the spins alone, without the orbital moment, which opposes the spin and is usually as large or larger. The real moments on plutonium, and their order, may be quite different, or they may vanish.", "r²SCAN puts the filled 5f levels of plutonium too high and the empty ones too low, so the real gap may be much wider than r²SCAN's. Spin–orbit coupling, which is left out, splits the 5f bands of plutonium, and may change the band gap markedly."], "caution": "Some of these results are doubtful; see the notes after them.", "structure": {"cell": {"a": 5.909, "b": 10.296, "c": 5.992, "beta": 109.13}, "sites": [["Ca", "2a", 0, 0, 0], ["Ca", "4g", 0, 0.3315, 0], ["Er", "4h", 0, 0.1684, 0.5], ["Pu", "2d", 0, 0.5, 0.5], ["N", "4i", 0.2673, 0, 0.7115], ["N", "8j", 0.2315, 0.3427, 0.7225]], "relaxed_in": "r²SCAN", "starting_structure": "a calculated one from the Alexandria database"}, "values": {"magnetic_order_without_4f_moments": "ferromagnetic", "kind_of_order_is_decided_in_this_method": false, "net_moment_without_4f_moments_μB_per_formula_unit": 2.0, "magnetisation_without_4f_moments_T": 0.14, "site_moments_without_4f_moments_μB": {"Pu": 2.34, "N1": -0.14, "N2": -0.1}, "list_of_orders": [{"order": "spins opposed in none of the Pu–Pu pairs at 5.91 Å, none at 5.94 Å and all at 5.99 Å", "energy_meV_per_magnetic_atom": -0.1}, {"order": "parallel spins", "energy_meV_per_magnetic_atom": 0}, {"order": "spins opposed in half of the Pu–Pu pairs at 5.91 Å, 1/4 at 5.94 Å and all at 5.99 Å", "energy_meV_per_magnetic_atom": 3.0}, {"order": "spins opposed in none of the Pu–Pu pairs at 5.91 Å, all at 5.94 Å and all at 5.99 Å", "energy_meV_per_magnetic_atom": 3.9}, {"order": "spins opposed in all of the Pu–Pu pairs at 5.91 Å, half at 5.94 Å and none at 5.99 Å", "energy_meV_per_magnetic_atom": 5.0}]}, "ground_state": {"method": "r²SCAN", "program": "our DFT code", "energy_above_hull_meV_per_atom": 2}, "notes_on_the_results": {"notes": ["By their coarse meshes of k-points, the list's energies can be several meV off.", "The magnetic order is undecided, since the lowest states are too close to rank with confidence. One of them has opposed spins and no net moment, and the values are for another.", "No state is clearly lower than this one, of those found from eight collinear starts. The list's distances and energies, per Pu, are from rougher runs with fewer k-points, on the structure relaxed from parallel spins. With the full k-points, and relaxed only where that promised a gain, the best other state lies 0.1 meV per Pu lower. That is so slight that parallel spins are shown by convention. The gap depends on the order: in r²SCAN and on the same k-points, another state, with opposed spins and no net moment, has a gap that is 0.10 eV wider. The list leaves out further states, from +4.1 up.", "A further run in VASP shows that spin–orbit coupling may open, close or invert a gap in the ground state."]}}